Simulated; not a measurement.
{"formula": "MgFeCrO4", "space_group": "P4_122", "property": "relaxed structure and formation energy", "method": {"name": "r²SCAN+U (U = 2.5 eV on Fe and 1 eV on Cr)", "program": "dft", "known_error": "On oxides and halides with a U in our tests, it missed measured formation enthalpies by 0.03 eV per atom and volumes by 1% on average. Its competing phases and elements may have used any of our builds. Put on one zero, their energies agreed within 0.13 meV per atom in nine of ten, but about one magnetic run in fifty ended in another state."}, "notes": ["A learned potential took the relaxation's first steps, and DFT finished it. No distortion of lower symmetry was looked for, except any that an order of spins or orbitals brings, so the crystal may be unstable against one.", "The hull is built from a list of measured and predicted phases of these elements, in the same method. Most of those were relaxed by a learned potential and then loosely by DFT, which in a few left the potential's cell as it was.", "The energies of the metals with a U, and of O₂, F₂ and Cl₂, each have a shift that is fitted to measured formation enthalpies.", "A label such as O1 counts that element's sites, in the structure's order.", "The formation energy is relative to hcp Mg, Fe's fitted energy, Cr's fitted energy and O₂'s fitted energy.", "In our tests on oxides, the gap in r²SCAN with a U missed measured ones by 0.5 eV on average, and was about as often too wide as too narrow.", "r²SCAN+U can choose the wrong magnetic order, or give one to a crystal that really has none."], "values": {"formation_energy_eV_per_atom": -2.348, "energy_above_hull_meV_per_atom": 18, "band_gap_eV": 1.98, "gap_is_direct": true, "least_direct_gap_eV": 1.98, "density_g_per_cm3": 4.39, "volume_Å3_per_atom": 10.6, "magnetic_order": "ferrimagnetic", "kind_of_order_is_decided_in_this_method": true, "net_moment_μB_per_formula_unit": 2.0, "dimensions_of_bonding": 3, "is_polar": false, "nearest_neighbours_Å": {"Mg–O": 1.97, "Cr–O": 2.0, "Fe–O": 2.03}, "neighbours": {"Mg": "4 O at 1.97 Å [MgO₄ tetrahedron]", "Fe": "6 O (2 at 2.03 and 4 at 2.04 Å) [FeO₆ octahedron, angles 84 to 97°]", "Cr": "6 O at 2.00 Å [CrO₆ octahedron, angles 84 to 95°]", "O1": "1 Mg at 1.97 Å, 1 Cr at 2.00 Å and 2 Fe at 2.04 Å", "O2": "1 Mg at 1.97 Å, 2 Cr at 2.00 Å and 1 Fe at 2.03 Å"}, "shortest_distances_of_other_pairs_Å": {"Fe–Cr": 2.96, "Cr–Cr": 2.97, "Fe–Fe": 2.99, "Mg–Fe": 3.47, "Mg–Cr": 3.47, "Mg–Mg": 3.62}, "lowest_mixture_of_other_formulas": [{"formula": "MgCr2O4", "space_group": "Fd-3m", "share_of_atoms": 0.5, "formation_energy_eV_per_atom": -2.621, "structure_is_from": "the Materials Project"}, {"formula": "MgFe2O4", "space_group": "P4_122", "share_of_atoms": 0.5, "formation_energy_eV_per_atom": -2.111, "structure_is_from": "the Materials Project"}], "energy_above_that_mixture_meV_per_atom": 18}, "structure": {"cell": {"a": 5.94, "c": 8.41}, "sites": [["Mg", "4c", 0.2519, 0.2519, 0.375], ["Fe", "4a", 0, 0.2524, 0], ["Cr", "4b", 0.5, 0.2497, 0], ["O", "8d", 0.0214, 0.2536, 0.7584], ["O", "8d", 0.2544, 0.4797, 0.9869]], "relaxed_in": "r²SCAN+U (U = 2.5 eV on Fe and 1 eV on Cr)", "before_relaxation": {"source": "a calculated one from the Open Quantum Materials Database", "space_group": "P4_122", "cell": {"a": 5.953, "c": 8.379}, "sites": [["Mg", "4c", 0.2513, 0.2513, 0.375], ["Fe", "4a", 0, 0.2494, 0], ["Cr", "4b", 0.5, 0.25, 0], ["O", "8d", 0.0199, 0.251, 0.7584], ["O", "8d", 0.251, 0.4788, 0.99]]}}, "notes_on_the_results": {"notes": ["Through its 4 O, Mg shares corners with 6 Fe and 6 Cr. Through its 6 O, Fe shares edges with 2 Fe and 4 Cr, and corners with 6 Mg. Through its 6 O, Cr shares edges with 4 Fe and 2 Cr, and corners with 6 Mg.", "Another structure of this formula, one from the Materials Project in space group Imma, lies 3 meV per atom above the crystal, which counts as a tie, and has nearly the same volume.", "Occupations of the d shells' natural orbitals, out of 1 for each spin, with U = 1 eV on Cr and 2.5 eV on Fe: Fe, majority 1.00 × 3, 0.99 × 2 and minority 0.28, 0.27, 0.08 × 3; Cr, majority 0.98 × 3, 0.32, 0.31 and minority 0.24 × 2, 0.09 × 3.", "The band gap is direct, at M. Both edges of the gap belong to the minority spin."]}, "run_times": {"relaxation_and_ground_state": ["The learned potential PET-OMat, first guess at the structure, which DFT may not use (28 atoms): 13 s on 4 vCPUs (Intel Xeon).", "r²SCAN+U single point, 10 runs (28 atoms): from 14 s to 31 s (both of those: 36 k-points, spin-polarised, light settings) on 4 vCPUs (AMD EPYC), summing to 4.1 min.", "r²SCAN+U single point, 33 runs (spin-polarised): from 12 s (28 atoms, 36 k-points, light settings) to 25 s (28 atoms, 150 k-points) on 16 vCPUs (AMD EPYC), summing to 8.1 min.", "r²SCAN+U relaxation, 3 runs (28 atoms, 36 k-points, spin-polarised): from 19 s to 25 s (both of those: 5 steps) on 16 vCPUs (AMD EPYC), summing to 68 s.", "r²SCAN+U search for the lowest filling of the orbitals (28 atoms, 8 k-points, spin-polarised, light settings): 6.2 min on 4 vCPUs (AMD EPYC).", "r²SCAN+U single point with band energies, 3 runs (28 atoms, 150 k-points, spin-polarised): from 34 s (bands at 24 k-points) to 49 s (bands at 66 k-points) on 16 vCPUs (AMD EPYC), summing to 1.9 min.", "Together these used 3.7 vCPU-hours."]}}